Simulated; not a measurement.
{"material": "amorphous SiO₂/largely crystalline HfO₂ with an oxide layer of 75% Al and 25% Eu", "family": "dipole layers between amorphous silica and largely crystalline hafnia", "design": {"dopant": "Eu", "codopant": "Al", "share": 75}, "added_cations_1e14_per_cm2": {"Al": 5.44, "Eu": 1.81}, "method": "Learned potentials made this structure. NEP89 quenched the two films, and PET-MAD relaxed them, and then, with every mass set to 25 u, melted the middle of the stack at 5000 K, held it at 3200 K for 4.5 ps, cooled it to 1400 K in 9 ps and then to 100 K, and relaxed it. r²SCAN in VASP at 420 eV (PAW, Γ point, dipole correction) then relaxed it for up to 12 steps, towards 0.12 eV/Å. Atoms tagged 0 stayed where the potentials put them, and those tagged 2 moved as one body. A threshold shift is the vacuum step of a blank, which is the same stack with a layer of HfO₂, less this stack's. The learned potential is poor for open 4f shells, so it melted Y in place of Eu, and only the DFT relaxation tells the two apart. There Eu is trivalent, with its 4f electrons held in the core, so their levels are left out of the gap. Our DFT code has no PAW file of Eu, Gd or Yb with 4f in the core, so VASP calculated these cells. The undoped ones are our DFT code's.", "check_against_measurements": "This method missed its check: for six elements, differences between mean shifts were 0.32 V off, where 0.25 was allowed and predicting no change gives 0.44. That supports a large change's direction, and not its size. The other quantities are unchecked. Measured with Al alone, in other stacks: +40 mV for each 10¹⁴/cm² (Suarez-Segovia et al., IEEE Electron Device Letters), and +0.12 V for 0.56 nm of its oxide (Zheng et al., IEEE Transactions on Electron Devices, 2022). No measured shift was compared for Eu.", "limits": "There is no silicon channel, gate metal or fixed charge, and the layer was put at the interface by hand. The potentials have no explicit long-range electrostatics. PET-MAD's energies favour large dipoles more than r²SCAN's do, so it probably exaggerates differences between layers. The slab's free faces can set its gap. The melt's height is fixed by an assumed volume for each oxide, which the added thickness mostly repeats.", "note": "This is one small glass. Its step scatters from glass to glass by 0.6 to 1.2 V, depending on the layer, so only the mean of many is a prediction. A state's shares are of its weight inside VASP's PAW spheres, and another division would give other shares.", "zero_of_the_shifts": "The blank only adds HfO₂ to HfO₂, which should shift nothing, yet its vacuum step lies 0.26 ± 0.05 V from that of the stack with no layer, for an unknown cause. So the zero of these shifts is unsure by about that much, and those from the blank were mostly more negative than the measured ones.", "threshold_shift_of_all_cells_V": {"mean": 0.061, "standard_error": 0.088, "cells": 125, "mean_from_the_stack_with_no_layer": 0.329}, "r2SCAN": {"vacuum_step_hafnia_less_silica_eV": -1.24, "slab_gap_eV": 4.231, "highest_filled_state_shares": {"Si": 0.0, "O": 0.94, "Hf": 0.05, "Eu": 0.01, "Al": 0.0}, "lowest_empty_state_shares": {"Si": 0.0, "O": 0.15, "Hf": 0.85, "Eu": 0.0, "Al": 0.0}, "threshold_shift_V": -0.626, "largest_force_left_eV_per_angstrom": 0.063, "dopants": {"Al": {"effective_coordination_number": 4.14, "oxygen_bond_angstrom": 1.79, "share_of_its_oxygens_on_Si": 0.52, "share_of_its_oxygens_on_Hf": 0.57}, "Eu": {"effective_coordination_number": 6.87, "oxygen_bond_angstrom": 2.371, "share_of_its_oxygens_on_Si": 0.2, "share_of_its_oxygens_on_Hf": 0.87}}, "Si_O_Si_bridges": 41, "oxygens_on_one_Si": 14, "O_O_bonds": 0}, "structure_from_the_learned_potentials": {"cell_angstrom": [10.5, 10.5, 28.0], "elements": "Si O O O O Si O Si O O O O O O O O Si O O O O Si Si O Si Si Si Si O O O O O O O O O Si O O O Si Si O O O Si O Si Si Si Si O O Si O O O O O O O Si Si O O Si Si O Si O O O O O O O Hf O O O O O O Hf Hf Hf Hf Hf Hf Hf O O Hf Hf Hf Hf Hf Hf Hf Hf Hf Hf O O O O O Hf O O O Hf O O Hf O O O O O O O O O O O O O Hf O O Hf O O O O O Hf O O O O O Eu O O O O Al O O O O Eu O O O Al O Al Al Al Al", "tags": "00000110011001011111111110001000100000011011111001110100100101001111111022111212111212111222212111111221221221112122111222122212221122221112211211111111111111111111", "positions_angstrom": [[9.438, 1.567, 7.159], [3.667, 6.087, 7.318], [10.252, 8.343, 5.538], [7.912, 2.169, 7.312], [0.241, 3.894, 8.44], [1.03, 9.562, 10.672], [4.83, 7.639, 13.969], [0.986, 3.529, 7.066], [6.335, 0.138, 7.073], [5.788, 5.113, 11.65], [3.829, 3.027, 10.675], [3.45, 8.221, 8.842], [4.907, 9.695, 5.181], [8.652, 1.86, 10.598], [9.073, 8.654, 8.038], [1.29, 7.049, 12.429], [10.366, 4.255, 12.412], [4.041, 0.489, 10.723], [9.776, 4.531, 10.894], [2.349, 1.498, 12.622], [2.179, 9.507, 11.882], [5.106, 6.369, 10.875], [7.198, 8.516, 11.49], [0.266, 8.258, 10.103], [10.419, 5.094, 9.492], [6.342, 1.71, 7.428], [2.511, 9.424, 8.251], [1.383, 8.343, 5.742], [10.385, 0.135, 11.037], [2.467, 2.821, 7.189], [5.47, 8.047, 7.122], [5.261, 2.635, 6.612], [2.581, 6.769, 15.128], [9.355, 0.16, 6.378], [1.267, 4.969, 6.392], [10.402, 2.577, 6.303], [9.43, 6.233, 8.778], [3.481, 10.419, 5.593], [10.253, 1.352, 8.553], [1.819, 10.227, 9.423], [5.304, 6.36, 9.26], [2.72, 5.62, 6.072], [4.105, 6.417, 14.79], [1.324, 5.799, 9.951], [5.704, 1.828, 8.953], [5.765, 7.791, 11.306], [1.975, 6.019, 11.431], [7.583, 8.795, 5.793], [6.082, 9.27, 6.258], [4.881, 1.852, 10.343], [3.296, 0.23, 12.158], [9.377, 7.762, 9.358], [2.229, 6.995, 5.308], [0.933, 2.45, 10.494], [9.071, 9.065, 6.449], [2.196, 9.582, 5.023], [10.413, 9.837, 13.962], [1.453, 8.596, 7.348], [3.56, 4.339, 5.405], [7.442, 8.515, 13.113], [3.37, 10.364, 7.234], [8.273, 7.754, 10.542], [4.518, 7.212, 8.13], [3.714, 2.834, 6.092], [6.113, 1.822, 11.453], [5.93, 3.164, 13.652], [7.564, 1.017, 11.435], [5.719, 4.674, 13.238], [7.703, 0.933, 13.045], [10.2, 1.517, 10.162], [1.618, 4.483, 12.132], [3.457, 1.497, 5.162], [0.448, 9.956, 20.95], [3.952, 2.182, 21.159], [5.438, 5.867, 18.747], [7.148, 3.111, 17.468], [3.996, 0.485, 16.803], [7.451, 0.709, 22.539], [5.677, 3.429, 19.392], [7.447, 9.955, 20.952], [2.172, 0.841, 18.479], [0.008, 6.457, 18.126], [0.553, 3.279, 17.406], [5.699, 7.116, 22.97], [7.285, 4.744, 18.812], [3.95, 0.708, 22.538], [9.201, 2.748, 16.961], [7.665, 10.21, 18.85], [1.213, 8.202, 14.089], [2.199, 8.547, 21.435], [9.2, 3.3, 21.455], [9.198, 4.674, 22.924], [2.201, 1.859, 22.974], [9.308, 7.696, 17.107], [5.7, 8.546, 21.435], [0.456, 10.292, 18.876], [0.539, 1.257, 14.223], [3.951, 9.963, 18.675], [4.534, 9.771, 15.264], [3.868, 4.545, 18.848], [5.87, 7.444, 17.489], [7.449, 5.966, 22.549], [3.949, 5.966, 22.549], [5.772, 8.746, 19.178], [9.199, 7.115, 22.97], [5.698, 9.92, 22.902], [6.147, 0.641, 15.085], [2.197, 4.674, 22.924], [5.7, 3.298, 21.456], [4.029, 8.519, 17.23], [5.022, 6.194, 16.13], [2.238, 8.856, 19.268], [0.449, 5.965, 22.548], [2.605, 9.43, 14.744], [3.947, 4.706, 20.97], [0.45, 0.709, 22.538], [6.191, 8.62, 15.695], [5.836, 0.737, 18.639], [8.887, 4.357, 15.923], [0.448, 4.707, 20.968], [5.699, 4.674, 22.923], [7.45, 4.708, 20.969], [7.714, 6.526, 17.923], [0.45, 2.184, 21.159], [9.202, 9.919, 22.903], [2.198, 7.115, 22.968], [9.415, 1.369, 15.503], [3.95, 7.43, 21.153], [0.448, 7.429, 21.151], [9.2, 8.545, 21.435], [9.194, 8.867, 19.356], [9.144, 3.924, 19.153], [2.201, 3.298, 21.455], [9.2, 1.858, 22.977], [7.449, 7.429, 21.152], [7.451, 2.184, 21.16], [2.215, 3.519, 19.46], [10.401, 2.773, 13.037], [0.63, 4.676, 18.783], [5.702, 1.858, 22.977], [2.2, 9.921, 22.903], [8.221, 7.158, 15.318], [4.027, 2.985, 17.464], [3.945, 9.954, 20.95], [8.117, 10.061, 14.876], [4.267, 5.108, 13.835], [9.701, 5.314, 13.378], [6.891, 5.636, 13.922], [3.53, 6.304, 11.235], [5.637, 2.316, 17.937], [1.816, 1.734, 15.561], [0.211, 7.446, 15.602], [8.02, 9.354, 17.105], [9.235, 0.985, 18.537], [1.929, 7.545, 17.198], [2.453, 5.705, 18.189], [4.532, 0.2, 13.249], [0.333, 9.182, 17.318], [5.992, 1.453, 13.526], [7.253, 10.03, 10.886], [6.63, 7.442, 14.357], [2.272, 2.869, 11.466], [8.586, 5.511, 14.687], [2.72, 1.764, 17.033]]}, "structure_after_r2SCAN": {"cell_angstrom": [10.5, 10.5, 28.0], "elements": "Si O O O O Si O Si O O O O O O O O Si O O O O Si Si O Si Si Si Si O O O O O O O O O Si O O O Si Si O O O Si O Si Si Si Si O O Si O O O O O O O Si Si O O Si Si O Si O O O O O O O Hf O O O O O O Hf Hf Hf Hf Hf Hf Hf O O Hf Hf Hf Hf Hf Hf Hf Hf Hf Hf O O O O O Hf O O O Hf O O Hf O O O O O O O O O O O O O Hf O O Hf O O O O O Hf O O O O O Eu O O O O Al O O O O Eu O O O Al O Al Al Al Al", "tags": "00000110011001011111111110001000100000011011111001110100100101001111111022111212111212111222212111111221221221112122111222122212221122221112211211111111111111111111", "positions_angstrom": [[9.438, 1.567, 7.159], [3.667, 6.087, 7.318], [10.252, 8.343, 5.538], [7.912, 2.169, 7.312], [0.241, 3.894, 8.44], [1.039, 9.602, 10.674], [4.967, 7.694, 13.962], [0.986, 3.529, 7.066], [6.335, 0.138, 7.073], [5.904, 5.264, 11.68], [3.871, 3.103, 10.641], [3.45, 8.221, 8.842], [4.907, 9.695, 5.181], [8.695, 1.959, 10.538], [9.073, 8.654, 8.038], [1.338, 7.152, 12.322], [10.442, 4.352, 12.392], [4.064, 0.548, 10.683], [9.828, 4.597, 10.887], [2.41, 1.577, 12.581], [2.221, 9.575, 11.878], [5.16, 6.454, 10.864], [7.201, 8.617, 11.406], [0.255, 8.304, 10.104], [10.451, 5.12, 9.467], [6.342, 1.71, 7.428], [2.511, 9.424, 8.251], [1.383, 8.343, 5.742], [10.412, 0.197, 11.034], [2.467, 2.821, 7.189], [5.47, 8.047, 7.122], [5.261, 2.635, 6.612], [2.644, 6.869, 14.948], [9.355, 0.16, 6.378], [1.267, 4.969, 6.392], [10.402, 2.577, 6.303], [9.43, 6.233, 8.778], [3.481, 10.419, 5.593], [10.253, 1.352, 8.553], [1.837, 10.243, 9.421], [5.341, 6.382, 9.249], [2.72, 5.62, 6.072], [4.19, 6.498, 14.772], [1.372, 5.834, 9.886], [5.731, 1.852, 8.943], [5.747, 7.928, 11.23], [2.025, 6.088, 11.365], [7.583, 8.795, 5.793], [6.082, 9.27, 6.258], [4.904, 1.911, 10.318], [3.351, 0.301, 12.134], [9.386, 7.77, 9.349], [2.229, 6.995, 5.308], [0.99, 2.496, 10.459], [9.071, 9.065, 6.449], [2.196, 9.582, 5.023], [10.596, 10.012, 13.871], [1.453, 8.596, 7.348], [3.56, 4.339, 5.405], [7.492, 8.621, 13.01], [3.37, 10.364, 7.234], [8.255, 7.79, 10.5], [4.518, 7.212, 8.13], [3.714, 2.834, 6.092], [6.141, 1.887, 11.421], [6.111, 3.26, 13.597], [7.608, 1.104, 11.352], [5.864, 4.78, 13.256], [7.795, 1.031, 12.947], [10.244, 1.576, 10.148], [1.678, 4.566, 12.088], [3.457, 1.497, 5.162], [0.645, 10.218, 20.789], [4.149, 2.444, 20.997], [5.656, 6.084, 18.738], [7.352, 3.29, 17.368], [4.157, 0.696, 16.69], [7.648, 0.971, 22.378], [5.867, 3.666, 19.242], [7.644, 10.217, 20.79], [2.356, 1.092, 18.358], [0.161, 6.678, 18.012], [0.75, 3.485, 17.303], [5.896, 7.378, 22.808], [7.496, 4.964, 18.663], [4.147, 0.97, 22.376], [9.403, 2.945, 16.901], [7.853, 10.458, 18.713], [1.361, 8.348, 13.967], [2.396, 8.809, 21.273], [9.397, 3.562, 21.293], [9.395, 4.936, 22.762], [2.398, 2.121, 22.813], [9.466, 7.918, 17.019], [5.896, 8.808, 21.273], [0.652, 10.536, 18.738], [0.698, 1.415, 14.173], [4.121, 10.229, 18.559], [4.686, 9.886, 15.231], [4.062, 4.791, 18.681], [5.97, 7.624, 17.466], [7.646, 6.228, 22.388], [4.146, 6.228, 22.387], [5.949, 8.979, 19.062], [9.396, 7.377, 22.808], [5.895, 10.182, 22.74], [6.267, 0.717, 14.988], [2.394, 4.936, 22.762], [5.897, 3.56, 21.294], [4.216, 8.777, 17.146], [4.936, 6.323, 16.228], [2.408, 9.133, 19.134], [0.646, 6.227, 22.386], [2.755, 9.516, 14.719], [4.144, 4.968, 20.808], [0.647, 0.971, 22.376], [6.32, 8.694, 15.666], [6.014, 0.961, 18.52], [9.063, 4.627, 15.97], [0.645, 4.969, 20.807], [5.896, 4.936, 22.762], [7.647, 4.97, 20.807], [7.85, 6.759, 17.783], [0.646, 2.446, 20.998], [9.399, 10.181, 22.741], [2.395, 7.377, 22.806], [9.602, 1.579, 15.438], [4.146, 7.692, 20.991], [0.645, 7.691, 20.99], [9.396, 8.807, 21.273], [9.378, 9.12, 19.213], [9.34, 4.142, 19.033], [2.398, 3.56, 21.293], [9.397, 2.12, 22.815], [7.646, 7.691, 20.99], [7.648, 2.446, 20.999], [2.432, 3.76, 19.307], [10.483, 2.866, 12.99], [0.83, 4.909, 18.654], [5.899, 2.12, 22.815], [2.397, 10.183, 22.742], [8.389, 7.377, 15.206], [4.23, 3.206, 17.324], [4.142, 10.216, 20.788], [8.327, 10.166, 14.765], [4.408, 5.155, 13.88], [9.81, 5.424, 13.36], [7.011, 5.75, 13.977], [3.588, 6.34, 11.216], [5.83, 2.541, 17.822], [2.014, 1.94, 15.439], [0.325, 7.688, 15.485], [8.19, 9.584, 16.997], [9.421, 1.224, 18.414], [2.1, 7.786, 17.048], [2.611, 5.946, 18.124], [4.606, 0.291, 13.197], [0.479, 9.43, 17.194], [6.091, 1.547, 13.448], [7.286, 10.124, 10.784], [6.766, 7.573, 14.304], [2.315, 2.948, 11.427], [8.737, 5.701, 14.678], [2.915, 2.003, 16.904]]}, "run_times": ["melt and quench of 2 cells with the learned potential PET-MAD, 64 runs (164 atoms): 3,118 to 6,490 s each on 4 vCPUs (AMD EPYC).", "r²SCAN relaxation in VASP, 128 runs (164 atoms): 824 to 10,440 s each on 16 vCPUs (AMD EPYC, Intel Xeon).", "HSE06 single point in VASP, 4 runs (164 atoms): 1,146 to 2,116 s each on 16 vCPUs (AMD EPYC)."]}